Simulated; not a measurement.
{"formula": "Ba2Zn2(PO4)2(TeO3)", "space_group": "P2_1/c", "property": "band gap", "method": {"name": "HSE06, without phonons or spin–orbit coupling, but for the values that name the coupling", "program": "dft"}, "notes": ["HSE06's band edges were sought on its k-mesh, at points where the ground state's bands lie at or near their edges, and where its own levels pointed to a narrower gap. So a place that symmetry doesn't fix is usually taken from those bands, and is only rough.", "The change that spin–orbit coupling makes to the gap is from HSE06 made self-consistent with it.", "Coordinates of k are in the reciprocal axes of the conventional cell."], "structure": {"cell": {"a": 7.031, "b": 16.15, "c": 9.805, "beta": 106.03}, "sites": [["Ba", "4e", 0.2231, 0.2398, 0.3865], ["Ba", "4e", 0.241, 0.5943, 0.9637], ["Zn", "4e", 0.0689, 0.5438, 0.3002], ["Zn", "4e", 0.3173, 0.6441, 0.5809], ["P", "4e", 0.274, 0.1013, 0.6641], ["P", "4e", 0.2956, 0.7139, 0.2733], ["Te", "4e", 0.3329, 0.0556, 0.1125], ["O", "4e", 0.1195, 0.6529, 0.2248], ["O", "4e", 0.1272, 0.1738, 0.626], ["O", "4e", 0.1436, 0.1321, 0.0326], ["O", "4e", 0.1516, 0.0197, 0.6557], ["O", "4e", 0.2125, 0.6995, 0.7175], ["O", "4e", 0.2123, 0.0189, 0.2514], ["O", "4e", 0.2396, 0.5379, 0.4895], ["O", "4e", 0.3674, 0.7193, 0.4368], ["O", "4e", 0.3951, 0.0944, 0.5572], ["O", "4e", 0.4051, 0.1124, 0.8186], ["O", "4e", 0.4609, 0.6872, 0.2094]], "relaxed_in": "r²SCAN", "starting_structure": "a measured one from the Crystallography Open Database"}, "values": {"band_gap_eV": 5.63, "gap_type": "indirect", "valence_top_at": "zone-boundary point k = (0.5, 0, −0.5)", "conduction_bottom_at": "near k = (0.15, 0, −0.36)", "least_direct_gap_eV": 5.69, "least_direct_gap_at": "near k = (0.42, 0, −0.43)", "band_gap_with_spin_orbit_eV": 5.59, "least_direct_gap_with_spin_orbit_eV": 5.65}, "ground_state": {"method": "r²SCAN", "program": "dft", "energy_above_hull_meV_per_atom": 0, "band_gap_eV": 4.66, "band_gap_with_spin_orbit_eV": 4.62, "magnetic_order": "none"}, "notes_on_the_results": {"on_the_method": {"known_error": "In our tests on crystals other than halides to which it gave 4 to 6 eV, HSE06 missed 14 measured band gaps by 0.4 eV on average, nearly always too narrow, and 28 edges of absorption by as much, either way."}}, "run_times": {"this_property": ["HSE06 single point with band energies, 2 runs (72 atoms, 6 k-points): 83 s (bands at 3 k-points) and 2.0 min (bands at 8 k-points) on 32 vCPUs (AMD EPYC).", "HSE06+SOC single point with band energies (72 atoms, 6 k-points, bands at 3 k-points): 16 min on 32 vCPUs (AMD EPYC).", "Together these used 10 vCPU-hours."]}}